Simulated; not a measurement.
{"formula": "CmTa2O7", "space_group": "C2/m", "property": "relaxed structure and formation energy", "method": {"name": "r²SCAN", "program": "dft", "known_error": "On compounds of Pa to Cm in our tests, with or without rVV10, it missed over 50 measured formation enthalpies by 0.07 to 0.08 eV per atom and 147 volumes by 2.2% on average."}, "notes": ["DFT took every step of the relaxation. No distortion of lower symmetry was looked for, except any that an order of spins or orbitals brings, so the crystal may be unstable against one.", "The values with spin–orbit coupling rest on a further run, with no atom moved and the spins started along c. All the others leave it out. With Pa to Cm we haven't tested the coupling's effect on the formation energy against measurement, and it can differ much between functionals and between programs.", "The hull is built from a list of measured and predicted phases of these elements, in the same method. Most of those were relaxed by a learned potential and then loosely by DFT, which in a few left the potential's cell as it was.", "In our tests the cohesive energies of 22 transition metals missed by 0.4 eV per atom on average, and a compound carries its elements' errors in proportion.", "In our tests the cohesive energies of Th to Cm missed by up to 1 eV per atom.", "The density takes Cm's mass number as 247.", "A label such as Ta1 counts that element's sites, in the structure's order.", "Our list of phases has no other structure of this formula, so none was compared.", "Nearly all the compounds of Cm from which the hull is built are copies of like elements' compounds, so a missing competing phase is likelier than usual.", "A partly filled 5f shell has several states in r²SCAN, and a calculation can end in one that is up to 0.1 eV per atom above the lowest, with another gap and another ranking of the magnetic orders.", "The moments on curium are the spins alone, without the orbital moment, which opposes the spin and is usually as large or larger. The real moments on curium, and their order, may be quite different, or they may vanish.", "Curium has no stable isotope, so this crystal is radioactive.", "Without a U, r²SCAN can turn an insulating oxide or halide with moments into a metal.", "r²SCAN can choose the wrong magnetic order in a metal."], "caution": "Some of these results are doubtful; see the notes after them.", "structure": {"cell": {"a": 15.541, "b": 3.841, "c": 8.221, "beta": 96.48}, "sites": [["Cm", "4i", 0.1915, 0, 0.1717], ["Ta", "4i", 0.3916, 0, 0.5228], ["Ta", "4i", 0.4282, 0, 0.1303], ["O", "4i", 0.0911, 0, 0.8919], ["O", "4i", 0.1078, 0, 0.4266], ["O", "4i", 0.3001, 0, 0.6654], ["O", "4i", 0.3014, 0, 0.9935], ["O", "4i", 0.3329, 0, 0.3067], ["O", "4i", 0.4441, 0, 0.8887], ["O", "4i", 0.4862, 0, 0.3592]], "relaxed_in": "r²SCAN", "before_relaxation": {"source": "a guess, made by putting other elements into another crystal's structure, with its cell estimated from like compounds, by learned potentials and a fit to DFT's volumes", "space_group": "C2/m", "cell": {"a": 15.711, "b": 3.836, "c": 8.153, "beta": 95.7}, "sites": [["Cm", "4i", 0.1948, 0, 0.169], ["Ta", "4i", 0.3929, 0, 0.5284], ["Ta", "4i", 0.4282, 0, 0.1303], ["O", "4i", 0.0912, 0, 0.8922], ["O", "4i", 0.1067, 0, 0.4185], ["O", "4i", 0.2993, 0, 0.6681], ["O", "4i", 0.3038, 0, 0.9973], ["O", "4i", 0.3335, 0, 0.312], ["O", "4i", 0.445, 0, 0.8875], ["O", "4i", 0.485, 0, 0.3601]]}}, "values": {"formation_energy_eV_per_atom": -3.06, "energy_above_hull_meV_per_atom": 86, "cohesive_energy_eV_per_atom": 7.02, "band_gap_eV": 0.0, "states_at_fermi_level_per_eV_per_atom": 0.19, "unenhanced_sommerfeld_coefficient_mJ_per_K2_per_mol_of_atoms": 0.44, "density_g_per_cm3": 9.82, "volume_Å3_per_atom": 12.19, "magnetic_order": "ferromagnetic", "kind_of_order_is_decided_in_this_method": false, "net_moment_μB_per_formula_unit": 6.0, "formation_energy_with_spin_orbit_eV_per_atom": -3.065, "band_gap_with_spin_orbit_eV": 0.0, "states_at_fermi_level_with_spin_orbit_per_eV_per_atom": 0.18, "dimensions_of_bonding": 3, "is_polar": false, "nearest_neighbours_Å": {"Ta–O": 1.9, "Cm–O": 2.34}, "neighbours": {"Cm": "10 O at 2.34 to 2.85 Å", "Ta1": "6 O at 1.90 to 2.10 Å", "Ta2": "7 O at 1.95 to 2.19 Å [TaO₇ pentagonal bipyramid]", "O1 and O2": "2 Ta at 1.95 to 1.96 Å (156 to 160° apart) and 1 Cm at 2.59 to 2.63 Å", "O3": "1 Ta at 1.94 Å and 2 Cm at 2.34 Å", "O4": "1 Ta at 2.16 Å and 3 Cm (2 at 2.36 and 1 at 2.37 Å)", "O5": "2 Ta at 1.90 and 2.19 Å and 1 Cm at 2.35 Å", "O6": "2 Ta at 2.01 and 2.03 Å (108° apart) and 2 Cm at 2.85 Å", "O7": "3 Ta (1 at 1.99, 1 at 2.03 and 1 at 2.10 Å)"}, "shortest_distances_of_other_pairs_Å": {"Ta–Ta": 3.26, "Cm–Ta": 3.5, "Cm–Cm": 3.84}, "lowest_mixture_of_other_formulas": [{"formula": "CmTa3O9", "space_group": "P2_1/m", "share_of_atoms": 0.65, "formation_energy_eV_per_atom": -3.259, "structure_is_by_analogy": true}, {"formula": "CmTaO4", "space_group": "P2/c", "share_of_atoms": 0.3, "formation_energy_eV_per_atom": -3.421, "structure_is_by_analogy": true}, {"formula": "O2", "space_group": "C2/m", "share_of_atoms": 0.05, "formation_energy_eV_per_atom": -0.028, "structure_is_from": "the Materials Project"}], "energy_above_that_mixture_meV_per_atom": 86}, "notes_on_the_results": {"notes": ["The states at the Fermi level are averaged over about 0.1 eV. Its bands overlap so little that this average may be what gives it most of them, so they and the Sommerfeld coefficient are only rough.", "Through its 10 O, Cm shares faces with 2 Cm and 2 Ta, edges with 2 Cm and 3 Ta, and corners with 3 Ta. Through its 6 O, Ta1 shares edges with 2 Cm and 2 Ta, and corners with 1 Cm and 3 Ta (Ta–O–Ta 139 to 156°). Through its 7 O, Ta2 shares faces with 2 Cm, edges with 1 Cm and 2 Ta, and corners with 2 Cm and 3 Ta.", "The formation energy is relative to antiferromagnetic distorted double hcp Cm, bcc Ta and O₂ molecules.", "The relaxed crystal is itself among the listed phases, one built by analogy with a form of ThTa₂O₇.", "The magnetic order is undecided, since the lowest states are too close to rank with confidence.", "It has no gap, as the valence and conduction bands overlap, by at least 0.16 eV. r²SCAN puts the filled 5f levels of curium too high and the empty ones too low, which can close a gap, and then makes its magnetic order unreliable.", "With spin–orbit coupling it has no gap, as the valence and conduction bands, of both spins together, overlap by at least 0.09 eV. Without it there is none, as they overlap by at least 0.16 eV. The two overlaps come from different k-points, so a change in them needn't all be the coupling's."]}, "run_times": {"relaxation_and_ground_state": ["r²SCAN single point (20 atoms, 48 k-points, spin-polarised): 68 s on 4 vCPUs (Intel Xeon).", "r²SCAN single point, 19 runs (spin-polarised): from 14 s (20 atoms, 80 k-points, light settings) to 12 min (80 atoms, 120 k-points) on 16 vCPUs, summing to 30 min.", "r²SCAN relaxation, 3 runs (spin-polarised): from 5.9 min (20 atoms, 160 k-points, 10 steps) to 45 min (80 atoms, 40 k-points, 10 steps) on 16 vCPUs (Intel Xeon), summing to 60 min.", "r²SCAN single point with band energies, 4 runs (20 atoms, 480 k-points, spin-polarised): from 77 s (bands at 5 k-points) to 1.9 min (bands at 39 k-points) on 16 vCPUs, summing to 6.5 min.", "r²SCAN single point with density of states (20 atoms, 80 k-points, 640-point k-mesh for the density of states, spin-polarised): 67 s on 16 vCPUs (Intel Xeon).", "r²SCAN+SOC single point with density of states (20 atoms, 80 k-points, 640-point k-mesh for the density of states): 7.0 min on 16 vCPUs (Intel Xeon).", "r²SCAN+SOC single point with band energies (20 atoms, 80 k-points, bands at 18 k-points): 3.8 min on 16 vCPUs (Intel Xeon).", "Together these used 29 vCPU-hours."]}}